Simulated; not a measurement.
{"formula": "YMg16Al12", "space_group": "I-43m", "property": "plasma frequency and Fermi velocity", "method": {"name": "r²SCAN", "program": "The DFT code and BoltzTraP2 26.3.1", "known_error": "In our tests on 28 metals, its plasma frequencies missed the measured ones by 13% in the median and were mostly too high, most of all in the magnets Fe and FeSn, at 1.7 and 2.6 times the measured."}, "notes": ["BoltzTraP2 interpolated the bands from 13482 irreducible k-points. The sums over the Fermi surface are at 300 K, without spin–orbit coupling. The plasma frequency is Drude's, unscreened. All electrons are taken to have one mean free path λ, which isn't calculated. Correlations that make electrons heavier are left out."], "caution": "The crystal's structure or ground state is in some doubt; see the notes after the results.", "values": {"plasma_frequency_eV": 3.96, "rms_fermi_velocity_1e5_m_per_s": 5.65, "resistivity_times_mean_free_path_1e-16_ohm_m2": 20.1}, "structure": {"cell": {"a": 10.476}, "sites": [["Y", "2a", 0, 0, 0], ["Mg", "8c", 0.1792, 0.1792, 0.1792], ["Mg", "24g", 0.142, 0.142, 0.4614], ["Al", "24g", 0.0906, 0.0906, 0.7225]], "relaxed_in": "r²SCAN", "starting_structure": "a calculated one from the Materials Project"}, "ground_state": {"method": "r²SCAN", "program": "dft", "energy_above_hull_meV_per_atom": 5, "magnetic_order": "none"}, "notes_on_the_results": {"notes": ["On their own k-mesh, these sums have 0.37 states per eV and atom at the Fermi level.", "The remaining notes are on the crystal's structure and ground state.", "Learned potentials relaxed some other structures of this formula and put them higher, and DFT didn't calculate them, so one may still be lower."]}, "run_times": {"this_property": ["r²SCAN single point with band energies, 31 runs (29 atoms, 5×5×5 k-mesh): from 12 s (bands at 10 k-points) to 4.1 min (bands at 1,044 k-points) on 16 vCPUs (AMD EPYC), summing to 79 min.", "BoltzTraP2, band interpolation and Boltzmann transport, 6 runs (29 atoms): from 4 s (10 bands, 10 irreducible k-points) to 67 s (12 bands, 1,903 irreducible k-points) on 4 vCPUs (AMD EPYC), summing to 1.8 min.", "BoltzTraP2, band interpolation and Boltzmann transport, 2 runs (29 atoms, 12 bands): 9.1 min (5,216 irreducible k-points) and 40 min (13,482 irreducible k-points) on 32 vCPUs.", "Together these used 47 vCPU-hours."]}}